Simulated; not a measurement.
{"formula": "CaYPd2P2", "space_group": "P-3m1", "property": "relaxed structure and formation energy", "method": {"name": "r²SCAN", "program": "dft", "known_error": "On compounds other than oxides and halides in our tests, it missed measured formation enthalpies by 0.06 eV per atom and volumes by 1.6% on average. Its competing phases and elements may have used any of our builds. Put on one zero, their energies agreed within 0.13 meV per atom in nine of ten, but about one magnetic run in fifty ended in another state."}, "notes": ["A learned potential took the relaxation's first steps, and DFT finished it. No distortion of lower symmetry was looked for, except any that an order of spins or orbitals brings, so the crystal may be unstable against one.", "The hull is built from a list of measured and predicted phases of these elements, in the same method. Most of those were relaxed by a learned potential and then loosely by DFT, which in a few left the potential's cell as it was.", "In our tests the cohesive energies of 22 transition metals missed by 0.4 eV per atom on average, and a compound carries its elements' errors in proportion.", "The states at the Fermi level are averaged over about 0.1 eV.", "Our list of phases has no other structure of this formula, so none was compared."], "structure": {"cell": {"a": 4.111, "c": 7.912}, "sites": [["Ca", "1a", 0, 0, 0], ["Y", "1b", 0, 0, 0.5], ["Pd", "2d", "1/3", "2/3", 0.2547], ["P", "2d", "1/3", "2/3", 0.7379]], "relaxed_in": "r²SCAN", "before_relaxation": {"source": "a guess, made by putting other elements into a structure that a learned potential had relaxed, and scaling its cell", "space_group": "P-3m1", "cell": {"a": 4.054, "c": 8.154}, "sites": [["Ca", "1a", 0, 0, 0], ["Y", "1b", 0, 0, 0.5], ["Pd", "2d", "1/3", "2/3", 0.2434], ["P", "2d", "1/3", "2/3", 0.746]]}}, "values": {"formation_energy_eV_per_atom": -1.284, "energy_above_hull_meV_per_atom": 0, "cohesive_energy_eV_per_atom": 4.81, "band_gap_eV": 0.0, "states_at_fermi_level_per_eV_per_atom": 0.2, "unenhanced_sommerfeld_coefficient_mJ_per_K2_per_mol_of_atoms": 0.48, "density_g_per_cm3": 5.79, "volume_Å3_per_atom": 19.3, "magnetic_order": "none", "dimensions_of_bonding": 3, "is_polar": false, "nearest_neighbours_Å": {"Pd–P": 2.37, "Y–P": 3.03, "Ca–Pd": 3.11}, "neighbours": {"Ca": "6 Pd at 3.11 Å and 6 P at 3.15 Å [CaP₆ octahedron, angles 81 to 99°]", "Y": "6 P at 3.03 Å and 6 Pd at 3.07 Å [YP₆ octahedron, angles 85 to 95°]", "Pd": "3 P at 2.37 Å, 3 Y at 3.07 Å and 3 Ca at 3.11 Å [PdP₃ trigonal plane]", "P": "3 Pd at 2.37 Å, 3 Y at 3.03 Å and 3 Ca at 3.15 Å"}, "shortest_distances_of_other_pairs_Å": {"Ca–Y": 3.96}, "lowest_mixture_of_other_formulas": [{"formula": "CaPd3P", "space_group": "Aea2", "share_of_atoms": 0.417, "formation_energy_eV_per_atom": -0.852, "structure_is_from": "OQMD"}, {"formula": "YP", "space_group": "Fm-3m", "share_of_atoms": 0.333, "formation_energy_eV_per_atom": -1.872, "structure_is_from": "the Materials Project"}, {"formula": "CaPdP", "space_group": "Pmc2_1", "share_of_atoms": 0.25, "formation_energy_eV_per_atom": -1.133, "structure_is_by_analogy": true}], "energy_above_that_mixture_meV_per_atom": -22}, "notes_on_the_results": {"notes": ["Through its 6 P, Ca shares faces with 2 Y, edges with 6 Ca and 6 Pd, and corners with 12 Y and 6 Pd. Through its 6 P, Y shares faces with 2 Ca, edges with 6 Y and 6 Pd, and corners with 12 Ca and 6 Pd. Through its 3 P, Pd shares edges with 3 Ca and 3 Y, and corners with 3 Ca, 3 Y and 6 Pd (Pd–P–Pd 120°).", "The formation energy is relative to fcc Ca, hcp Y (ferromagnetic in r²SCAN, unlike the real metal; the moments lower that metal by about 40 meV per Y atom), fcc Pd (ferromagnetic in r²SCAN, unlike the real metal; the moments lower that metal by about 10 meV per Pd atom) and black P (measured enthalpies usually start from red P or else from white P, which lies higher).", "No lower state came from starting with parallel spins."]}, "run_times": {"relaxation_and_ground_state": ["The learned potential PET-MAD, first guess at the structure, which DFT may not use (6 atoms): 14 s on 4 vCPUs (AMD EPYC).", "r²SCAN single point, 5 runs (6 atoms): from 4 s (375 k-points, light settings) to 13 s (375 k-points, spin-polarised, light settings) on 4 vCPUs (AMD EPYC), summing to 46 s.", "r²SCAN relaxation (6 atoms, 375 k-points, 6 steps): 15 s on 4 vCPUs (AMD EPYC).", "r²SCAN single point with band energies (6 atoms, 450 k-points, bands at 238 k-points): 14 s on 4 vCPUs (AMD EPYC).", "Together these used 5.9 vCPU-minutes."]}}